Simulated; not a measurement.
{"formula": "Mn3ZnN", "space_group": "Pm-3m", "property": "vacancy", "of": {"defect": "Zn vacancy", "ends_as": "Mn on Zn's site, 4.8 Å from a vacancy of Mn", "charge": 0}, "method": {"name": "r²SCAN supercell, relaxed in a fixed cell", "program": "dft", "known_error": "In 25 pure metals the vacancy's energy was 0.3 eV from the measured one on average and up to 1.1 eV off; no alloy or metallic compound was checked, and of magnetic compounds only two oxides, whose O vacancies were 0.3 and 0.9 eV too high."}, "notes": ["It is in an antiferromagnetic supercell of 60 atoms that repeats every 9.6 Å.", "In the compound the chemical potential of Zn is at most its element's, and wherever it is lower, the vacancy costs less by as much.", "The remaining notes are on the crystal's structure and ground state.", "r²SCAN can give a metal moments that are too large, or that the real one lacks, and can choose the wrong order.", "r²SCAN's large moments on Mn made several metals' volumes over 5% too large in our tests."], "caution": "The crystal's structure or ground state is in some doubt; see the notes after the results.", "structure": {"cell": {"a": 3.942}, "sites": [["Mn", "3c", 0, 0.5, 0.5], ["Zn", "1a", 0, 0, 0], ["N", "1b", 0.5, 0.5, 0.5]], "relaxed_in": "r²SCAN", "starting_structure": "a measured one from the Crystallography Open Database"}, "values": {"formation_energy_with_its_atom_put_in_its_element_eV": 1.24, "the_same_with_no_atom_moved_eV": 2.03, "element_as": "hcp Zn (space group P6_3/mmc)", "change_of_net_moment_muB": 0.2}, "ground_state": {"method": "r²SCAN", "program": "dft", "energy_above_hull_meV_per_atom": 0, "magnetic_order": "antiferromagnetic"}, "notes_on_the_results": {"notes": ["Relaxing moves the nearest atoms: 12 Mn by 0.02 Å outwards on average. One Mn atom moves into the empty site and leaves its own, so the defect is an antisite, 4.8 Å from a vacancy of Mn. The distances that shorten by 0.4 Å or more, to under 3.6 Å, are 1 Mn–Mn from 3.97 to 2.75 Å, 2 Mn–Mn from 5.54 to 2.78 Å, 2 Mn–Mn from 6.23 to 2.79 Å, 2 Mn–Mn from 4.78 to 2.80 Å, 1 Mn–Mn from 6.72 to 2.82 Å, 2 Mn–Mn from 7.28 to 2.88 Å and 7 more, which may include new bonds.", "A learned potential (PET-OMat) gave DFT its first guess, and found no other low minimum by pushing the atoms around this vacancy. The potential also relaxed nearby atoms of other elements into the empty site. Only its lowest result was a further starting structure for DFT, with one Mn moved in from 4.7 Å away, though the nearest Mn lies at 2.8 Å. That led to the lowest form. No run began with a new bond between the anions around the site that the Mn left, which might lower the form with the moved Mn. A form with the site still empty could persist behind a barrier, which wasn't calculated. Such a search can miss a still lower form. Also relaxed: the same site from its first guess, 0.73 eV higher (its largest move is N's 0.03 Å).", "The remaining notes are on the crystal's structure and ground state.", "In its magnetic order, a distortion strains the crystal by up to 1.1% and shifts atoms by up to 0.04 Å, which is averaged out in the structure that is given."]}, "run_times": {"this_property": ["The learned potential PET-OMat, relaxations of a supercell with a vacancy (59 atoms, 1 defect position): 69 s on 16 vCPUs (AMD EPYC).", "r²SCAN relaxation in a fixed cell (59 atoms, 3×3×3 k-mesh, spin-polarised, 6 steps): 1.7 min on 16 vCPUs (AMD EPYC).", "r²SCAN single point, 3 runs (spin-polarised): from 44 s (20 atoms, 648 k-points) to 7.6 min (59 atoms, 6×6×6 k-mesh) on 16 vCPUs, summing to 9.4 min.", "r²SCAN single point (20 atoms, 81 k-points, spin-polarised): 27 s on 4 vCPUs (AMD EPYC).", "r²SCAN relaxation in a fixed cell, 2 runs (3×3×3 k-mesh, spin-polarised, 5 steps): 4.8 min (59 atoms) and 9.5 min (60 atoms) on 16 vCPUs (Intel Xeon).", "r²SCAN single point, 2 runs (59 atoms, 3×3×3 k-mesh, spin-polarised): 4.7 to 5.0 min each on 4 vCPUs (Intel Xeon).", "r²SCAN single point (59 atoms, 6×6×6 k-mesh, spin-polarised): 13 min on 16 vCPUs (Intel Xeon).", "Together these used 11 vCPU-hours.", "Its runs, timed or not, include those on the perfect crystal, but not any shared ones behind its element's energy.", "Besides those, the learned potential PET-OMat, relaxations with an atom of another element moved into the empty site: 6 min on 16 vCPUs (AMD EPYC), for 64 vacancies at once."]}}